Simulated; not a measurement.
{"formula": "SnP2S6", "space_group": "R3", "property": "relaxed structure and formation energy", "method": {"name": "r²SCAN+rVV10", "program": "dft", "known_error": "On layered crystals in our tests, it missed measured formation enthalpies by 0.08 eV per atom and volumes by 1.9% on average. Its competing phases and elements may have used any of our builds. Put on one zero, their energies agreed within 0.13 meV per atom in nine of ten, but about one magnetic run in fifty ended in another state."}, "notes": ["A learned potential took the relaxation's first steps, and DFT finished it. No distortion of lower symmetry was looked for, except any that an order of spins or orbitals brings, so the crystal may be unstable against one.", "The values with spin–orbit coupling rest on a further run, with no atom moved. All the others leave it out.", "The hull is built from a list of measured and predicted phases of these elements, in the same method. Most of those were relaxed by a learned potential and then loosely by DFT, which in a few left the potential's cell as it was.", "A label such as P1 counts that element's sites, in the structure's order.", "Our list of phases has no other structure of this formula, so none was compared.", "The relaxed crystal is itself among the listed phases, one from the Materials Project.", "The gap in r²SCAN+rVV10 is typically 20 to 30% too narrow, by our tests."], "structure": {"cell": {"a": 6.017, "c": 19.484}, "sites": [["Sn", "3a", 0, 0, 0], ["P", "3a", 0, 0, 0.2757], ["P", "3a", 0, 0, 0.3896], ["S", "9b", 0.0122, 0.3393, 0.0845], ["S", "9b", 0.0132, 0.676, 0.9148]], "relaxed_in": "r²SCAN+rVV10", "before_relaxation": {"source": "a calculated one from the Materials Project", "space_group": "R3", "cell": {"a": 6.059, "c": 20.255}, "sites": [["Sn", "3a", 0, 0, 0], ["P", "3a", 0, 0, 0.2782], ["P", "3a", 0, 0, 0.3877], ["S", "9b", 0.0183, 0.3397, 0.0816], ["S", "9b", 0.0191, 0.6808, 0.9179]]}}, "values": {"formation_energy_eV_per_atom": -0.373, "energy_above_hull_meV_per_atom": 0, "cohesive_energy_eV_per_atom": 3.6, "band_gap_eV": 1.56, "gap_is_direct": false, "least_direct_gap_eV": 1.73, "density_g_per_cm3": 3.04, "volume_Å3_per_atom": 22.62, "magnetic_order": "none", "formation_energy_with_spin_orbit_eV_per_atom": -0.371, "band_gap_with_spin_orbit_eV": 1.56, "least_direct_gap_with_spin_orbit_eV": 1.73, "dimensions_of_bonding": 2, "is_polar": true, "nearest_neighbours_Å": {"P–S": 2.03, "Sn–S": 2.59}, "neighbours": {"Sn": "6 S at 2.59 Å [SnS₆ octahedron, angles 83 to 98°]", "P1": "3 S at 2.03 Å and 1 P at 2.22 Å", "P2": "3 S at 2.03 Å and 1 P at 2.22 Å", "S1": "1 P at 2.03 Å and 1 Sn at 2.59 Å (P–S–Sn 103°)", "S2": "1 P at 2.03 Å and 1 Sn at 2.59 Å (P–S–Sn 104°)"}, "lowest_mixture_of_other_formulas": [{"formula": "P4S10", "space_group": "P-1", "share_of_atoms": 0.518, "formation_energy_eV_per_atom": -0.209, "structure_is_from": "the Materials Project"}, {"formula": "Sn2P2S6", "space_group": "Pc", "share_of_atoms": 0.37, "formation_energy_eV_per_atom": -0.429, "structure_is_from": "the Materials Project"}, {"formula": "SnS2", "space_group": "P-3m1", "share_of_atoms": 0.111, "formation_energy_eV_per_atom": -0.521, "structure_is_from": "the Materials Project"}], "energy_above_that_mixture_meV_per_atom": -48}, "measured": ["Measured: band gap 2.3 eV (layered rhombohedral R3, single crystal, UV-Vis-NIR transmission)."], "notes_on_the_results": {"notes": ["Through its 6 S, Sn shares corners with 6 P. Through its 3 S, each P shares corners with 3 Sn.", "The strongest bonds, judged by their lengths, form layers, and the shortest contact between those is S–S at 3.75 Å.", "The formation energy is relative to grey Sn, black P (measured enthalpies usually start from red P or else from white P, which lies higher) and orthorhombic S₈.", "No moments survive from a start with parallel spins.", "The band gap is indirect, from a point near k = (0.68, −0.34, 0.25) to Γ. The least direct gap lies at a point near k = (0.66, −0.35, 0.21). Here k is in the reciprocal axes of the conventional cell."]}, "run_times": {"relaxation_and_ground_state": ["r²SCAN+rVV10 single point, 2 runs (9 atoms): 6 s (32 k-points) and 7 s (50 k-points, spin-polarised) on 4 vCPUs (AMD EPYC).", "r²SCAN+rVV10 relaxation (9 atoms, 50 k-points, 8 steps): 25 s on 4 vCPUs (Intel Xeon Platinum 8488C).", "r²SCAN+rVV10 relaxation (9 atoms, 200 k-points, 2 steps): 4 s on 16 vCPUs (AMD EPYC).", "r²SCAN+rVV10 single point with band energies, 3 runs (9 atoms, 4×4×4 k-mesh): from 10 s (bands at 64 k-points) to 16 s (bands at 60 k-points) on 4 vCPUs (AMD EPYC), summing to 39 s.", "r²SCAN+rVV10+SOC single point with band energies (9 atoms, 32 k-points, bands at 11 k-points): 7 s on 16 vCPUs (AMD EPYC).", "Together these used 8.1 vCPU-minutes."]}}